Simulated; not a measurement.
{"formula": "Sc5MgAl4", "space_group": "P4/mmm", "property": "plasma frequency and Fermi velocity", "method": {"name": "r²SCAN", "program": "The DFT code and BoltzTraP2 26.3.1", "known_error": "In our tests on 28 metals, its plasma frequencies missed the measured ones by 13% in the median and were mostly too high, most of all in the magnets Fe and FeSn, at 1.7 and 2.6 times the measured."}, "notes": ["BoltzTraP2 interpolated the bands from 11856 irreducible k-points. The sums over the Fermi surface are at 300 K, without spin–orbit coupling. The plasma frequency is Drude's, unscreened. All electrons are taken to have one mean free path λ, which isn't calculated. Correlations that make electrons heavier are left out."], "structure": {"cell": {"a": 3.41, "c": 17.123}, "sites": [["Sc", "1a", 0, 0, 0], ["Sc", "2g", 0, 0, 0.1935], ["Sc", "2g", 0, 0, 0.3893], ["Mg", "1d", 0.5, 0.5, 0.5], ["Al", "2h", 0.5, 0.5, 0.0966], ["Al", "2h", 0.5, 0.5, 0.2925]], "relaxed_in": "r²SCAN", "starting_structure": "a calculated one from the Materials Project"}, "values": {"plasma_frequency_eV": 3.02, "rms_fermi_velocity_1e5_m_per_s": 3.77, "resistivity_times_mean_free_path_1e-16_ohm_m2": 21.7, "lowest_plasma_frequency_eV": 2.29, "highest_plasma_frequency_eV": 3.32, "resistivity_times_mean_free_path_along_best_axis_1e-16_ohm_m2": 17.4, "resistivity_times_mean_free_path_along_worst_axis_1e-16_ohm_m2": 43.5}, "ground_state": {"method": "r²SCAN", "program": "dft", "energy_above_hull_meV_per_atom": 20, "magnetic_order": "none"}, "notes_on_the_results": {"notes": ["The plasma frequency is 3.32 eV in the ab plane and 2.29 along c, with a root mean square of 3.02. On their own k-mesh, these sums have 0.49 states per eV and atom at the Fermi level.", "The resistivity times λ is 17.4 × 10⁻¹⁶ Ω m² in the ab plane and 43.5 along c, with a harmonic mean of 21.7."]}, "run_times": {"this_property": ["r²SCAN single point with band energies (10 atoms, 256 k-points, bands at 56 k-points): 16 s on 4 vCPUs (AMD EPYC).", "r²SCAN single point with band energies, 19 runs (10 atoms, 256 k-points): from 6 s (bands at 126 k-points) to 48 s (bands at 1,976 k-points) on 16 vCPUs, summing to 6.5 min.", "BoltzTraP2, band interpolation and Boltzmann transport, 5 runs (10 atoms, 7 bands): from 5 s (56 irreducible k-points) to 31 s (1,740 irreducible k-points) on 4 vCPUs (AMD EPYC), summing to 54 s.", "BoltzTraP2, band interpolation and Boltzmann transport, 2 runs (10 atoms, 7 bands): 1.7 min (4,536 irreducible k-points) and 12 min (11,856 irreducible k-points) on 32 vCPUs (Intel Xeon).", "Together these used 9.0 vCPU-hours."]}}